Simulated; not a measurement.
{"formula": "Sc2AuZn2", "space_group": "I4mm", "property": "electric field gradients and quadrupole couplings", "method": {"name": "r²SCAN", "program": "dft", "known_error": "These runs use's own PAW data, which differ from the ground state's."}, "notes": ["The gradients are for atoms at rest. Vzz is the tensor's principal value of largest size. A coupling is the size of eQVzz/h, for the isotope's tabulated quadrupole moment Q (Stone, IAEA, INDC(NDS)-0833, 2021). A site's number counts its element's sites in the structure's order.", "Spin–orbit coupling is left out, which can move the gradients at and beside Au. In our tests it moved some heavy elements' by next to nothing, and Bi's in Bi₂Se₃ by over half."], "caution": "Some of these results are doubtful; see the notes after them.", "structure": {"cell": {"a": 3.371, "c": 15.694}, "sites": [["Sc", "2a", 0, 0, 0], ["Sc", "2a", 0, 0, 0.2064], ["Au", "2a", 0, 0, 0.3992], ["Zn", "2a", 0, 0, 0.6043], ["Zn", "2a", 0, 0, 0.8092]], "relaxed_in": "r²SCAN", "starting_structure": "a calculated one from the Alexandria database"}, "values": {"sites": {"Sc1": {"Vzz_1e21_V_per_m2": 0.16, "asymmetry": 0.0, "isotope": "45Sc", "quadrupole_coupling_size_MHz": 0.851, "highest_NQR_line_MHz": 0.182}, "Sc2": {"Vzz_1e21_V_per_m2": -0.63, "asymmetry": 0.0, "isotope": "45Sc", "quadrupole_coupling_size_MHz": 3.35, "highest_NQR_line_MHz": 0.719}, "Au": {"Vzz_1e21_V_per_m2": -16.8, "asymmetry": 0.0, "Vzz_axis": "along c (towards a neighbouring Sc)", "isotope": "197Au", "quadrupole_coupling_size_MHz": 222, "highest_NQR_line_MHz": 111}, "Zn1": {"Vzz_1e21_V_per_m2": 2.26, "asymmetry": 0.0, "isotope": "67Zn", "quadrupole_coupling_size_MHz": 6.66, "highest_NQR_line_MHz": 2.0}, "Zn2": {"Vzz_1e21_V_per_m2": -2.43, "asymmetry": 0.0, "isotope": "67Zn", "quadrupole_coupling_size_MHz": 7.17, "highest_NQR_line_MHz": 2.15}}}, "ground_state": {"method": "r²SCAN", "program": "dft", "energy_above_hull_meV_per_atom": 46, "magnetic_order": "none"}, "notes_on_the_results": {"notes": ["By Löwdin's projections in the DFT code, Au's d orbitals hold 9.64 electrons, and dxy + dx²−y² − (dxz + dyz)/2 − dz² is +0.03, with z along the axis of Vzz. These counts move charge from anions to cations, so they compare only between sites with like neighbours, and to about 0.03 electron. A positive imbalance makes Vzz more positive, but uneven p orbitals, which aren't counted, often outweigh it.", "The gradient at Au is less sure than the known error says. Those of linear gold(I) were 11 to 38% too small, and those of square-planar gold(III) up to 1.9 mm/s off, most of all where the measured one is near zero.", "At Sc1, Sc2, Zn1 and Zn2, a coarser mesh of k-points may change the gradient by up to a quarter, or by 0.04 × 10²¹ V/m² where it is small."]}, "run_times": {"this_property": ["r²SCAN single point with electric field gradients (5 atoms, 4,608 k-points): 71 s on 4 vCPUs (Intel Xeon).", "r²SCAN single point with electric field gradients on a coarser k-mesh as a check (5 atoms, 2,048 k-points): 57 s on 4 vCPUs (Intel Xeon).", "r²SCAN single point (5 atoms, 1,125 k-points): 21 s on 4 vCPUs (AMD EPYC).", "Together these used 9.9 vCPU-minutes."]}}